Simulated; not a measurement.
{"step": "Al(MeCp)* → Al* + (MeCp)*", "abbreviations": {"MeCp": "methylcyclopentadienyl, C6H7"}, "face": "Al₃Sc(111)", "about": "Part of a network of reactions for the thermal atomic layer deposition of Al3Sc on itself. The slab was cut from the crystal at rev-vdW-DF2's lattice (a = 4.094 Å), and is 7.3 Å thick, with its lowest 50% of atoms held and Al and Sc outermost. In rev-vdW-DF2 it had the lowest surface energy of 9 endings of 5 low-index faces that aren't polar, each in its smallest cell, at chemical potentials midway between those of the film's equilibria with its two neighbouring solids. In rev-vdW-DF2's tests of this slab with Cl, CO and an adatom, a finer k-mesh than the energies' moved an energy of adsorption by up to 0.03 eV (2.3%), a wider cell (where the site was the same) by 0.04 eV (2.8%), and more held layers by 0.11 eV (7.6%), where the percentages are of those energies' mean size.", "method": "Plane-wave PAW DFT in our DFT code. rev-vdW-DF2 made the structures and vibrations, from starts that learned potentials proposed, and r²SCAN+rVV10, optB88-vdW and RPBE are single points on those structures. optB88-vdW is close kin to rev-vdW-DF2, so their agreement shows little, and RPBE has no dispersion, so it binds large fragments too weakly. A star marks what is adsorbed. Each fragment is alone in its cell on a clean face, where a film that grows is crowded and rough. Energies are electronic, with no zero-point energy unless they say so. The slab is Al48Sc16, with its lowest 32 atoms held, in a cell of 1.16 nm² by 25 Å, with a dipole correction. Its k-mesh is 2×2 shifted for structures and 3×3 shifted for energies, which are extrapolated from a Gaussian smearing of 0.2 eV. Each energy had a search for lower electronic states. rev-vdW-DF2's also tested for a magnet, and the other methods have spin only where it found one. Wavenumbers are with the slab held still, so by the reduced mass the stretch of a bond to one of its atoms is too low, by up to about half where that atom is much the lighter. Reactants and products are each at their lowest found, and apart, from runs that aren't among those timed here. Free molecules and solids were relaxed in rev-vdW-DF2 too, in cells and meshes of their own, and each method has one cutoff for them and the slab. Atoms count as bonded within 1.22 times the sum of their covalent radii plus 0.1 Å, and hollows of different stacking aren't told apart.", "search": "The learned potential PET-MAD began 32 scans, and refined the lowest. Another learned potential climbed from 32 copies of the lowest tops. DFT tried 2 of the lowest paths, and a lower one may exist. Moves between sites and conformers are taken to be faster than the step. One calculator jumped between all these structures, which is the likely cause of any warning on its trajectory's energy.", "known_errors": ["Against 15 barriers of small molecules on Ru, Rh, Ir and NiAl, derived from measurements (three are those of functionals that match molecular beams, one of them RPBE), the mean absolute error was 0.41 eV (46% of the mean size) in rev-vdW-DF2, 0.50 (55%) in r²SCAN+rVV10, 0.35 (39%) in optB88-vdW and 0.16 (18%) in RPBE. On average rev-vdW-DF2 put the 7 from the gas 0.56 eV (77%) too low, the 5 splittings on the surface 0.29 eV (31%) too low and the 3 recombinations 0.28 eV (22%) too high. In rev-vdW-DF2, 29 differences between them of over 0.2 eV (0.87 on average) were 58% off, and 86% had the right sign. So rev-vdW-DF2 missed our pass mark (0.2 eV and 25%, with differences under 50% off and 85% right in sign). RPBE met it. Trends between faces are barely tested. No measured case had a halogen, a precursor or a large ligand, or was on Mo or a silicide.", "In all 26 whole reactions that were checked against tabulated enthalpies (of metal halides, carbonyls and RuO₄), all four methods put the way from the gaseous precursor to the film too far uphill, by a mean 1.6 to 1.9 eV a molecule (47% to 57% of the mean size). Their spread doesn't show this error, and how it's shared among the steps is unknown.", "A random 162 steps were searched again on PET-MAD alone, about three times as hard and from another seed. In rev-vdW-DF2 its top was over 0.1 eV lower (about 14% of a typical barrier) in 24, and that much higher in 11. Only 10 of the lower ones were converged saddles that lead to the products, and those were at most 0.5 eV lower.", "As a test of the program alone, VASP made r²SCAN+rVV10 single points on the same structures for 1099 steps of smaller fragments without spin. Its barriers differed from our DFT code's by a mean 0.004 eV (0.6% of their mean size), and by at most 0.03."], "outcome": "The top is a saddle that was converged on DFT's forces, with a negative curvature along its mode. DFT relaxations from its two sides gave the structures before and after it. Those could stop at 0.05 eV/Å, so either may be a shelf and no true minimum. It's the highest point of a path of several stages, not all of which DFT followed.", "top_above_the_reactants_eV": {"rev-vdW-DF2": 0.36, "r²SCAN+rVV10": 0.46, "optB88-vdW": 0.31, "RPBE": 0.73, "range": "0.42 eV, 90% of their mean size (0.15 eV without RPBE)"}, "top_above_the_free_molecule_eV": {"rev-vdW-DF2": -1.49, "r²SCAN+rVV10": -1.79, "optB88-vdW": -1.5, "RPBE": -0.51, "range": "1.28 eV, 97% of their mean size (0.30 eV without RPBE)", "signs": "agree"}, "reaction_energy_eV": {"rev-vdW-DF2": -0.48, "r²SCAN+rVV10": -0.35, "optB88-vdW": -0.49, "RPBE": 0.06, "range": "0.55 eV, 159% of their mean size (0.14 eV without RPBE)", "signs": "differ, but only by RPBE's"}, "rates": {"about": "By transition-state theory, at kT/h over the highest in free energy of the top and the two sides, with no tunnelling, diffusion or count of equivalent paths. Where two fragments meet, a constant is per site, and is to be multiplied by both coverages. The adsorbate's atoms vibrate harmonically on a rigid slab, with imaginary modes and those under 50 cm⁻¹ raised to that, which understates the entropy of what is loosely bound.", "°C": [200, 300, 400], "forward": {"rev-vdW-DF2_zero_point_change_to_the_top_eV": -0.04, "rev-vdW-DF2_prefactor_over_the_top_at_300_°C_per_s": "3.5e+11", "log10_rate_constant_per_s": {"rev-vdW-DF2": [8.1, 8.7, 9.2], "r²SCAN+rVV10": [7.1, 7.9, 8.4], "optB88-vdW": [8.6, 9.1, 9.5], "RPBE": [4.2, 5.5, 6.4], "range": [4.4, 3.6, 3.1], "range_without_RPBE": [1.5, 1.2, 1.1]}}, "backward": {"rev-vdW-DF2_zero_point_change_to_the_top_eV": -0.03, "rev-vdW-DF2_prefactor_over_the_top_at_300_°C_per_s": "3.6e+12", "log10_rate_constant_per_s": {"rev-vdW-DF2": [3.9, 5.4, 6.5], "r²SCAN+rVV10": [4.2, 5.7, 6.7], "optB88-vdW": [4.3, 5.8, 6.8], "RPBE": [5.8, 7.0, 7.8], "range": [1.9, 1.6, 1.3], "range_without_RPBE": [0.4, 0.4, 0.3]}}, "from_the_gas": {"about": "Of an ideal gas that is trapped at every collision, and then either leaves or takes this step, on 15 sites a nm².", "collisions_per_site_and_s_at_10_Pa": [7800.0, 7100.0, 6600.0], "log10_chance_per_collision": {"rev-vdW-DF2": [0.0, 0.0, 0.0], "r²SCAN+rVV10": [0.0, 0.0, 0.0], "optB88-vdW": [0.0, 0.0, 0.0], "RPBE": [-0.5, -1.1, -1.6], "range": [0.5, 1.1, 1.6], "range_without_RPBE": [0.0, 0.0, 0.0]}}}, "in_rev-vdW-DF2": {"apart": {"Al(MeCp)*": "Al to 3 Al", "Al*": "Al to 3 Al", "(MeCp)*": "C to 1 Sc (×5)"}, "along_the_path": {"before": {"eV_against_the_top_on_the_structures_mesh": -0.27, "parting_Al1–C13_Å": 2.1, "bonded": "Al to 3 Al and 1 Sc; C to 1 Sc"}, "top": {"eV_against_the_top_on_the_structures_mesh": 0.0, "parting_Al1–C13_Å": 2.29, "bonded": "Al to 3 Al and 1 Sc; C to 1 Sc (×2)"}, "after": {"eV_against_the_top_on_the_structures_mesh": -0.49, "parting_Al1–C13_Å": 3.43, "bonded": "Al to 3 Al; C to 1 Sc (×5)"}}, "at_the_top": {"bonds_to_the_slab_Å": {"Al1–Al(s)": [2.55, 2.56, 2.62], "Al1–Sc(s)": [3.25], "C7–Sc(s)": [2.6], "C9–Sc(s)": [2.53]}, "own_bonds_Å": {"C2–C6": 1.49, "C6–C7": 1.41, "C7–C9": 1.44, "C9–C11": 1.4, "Al1–C13": 2.29, "C6–C13": 1.45, "C11–C13": 1.45}, "bader_charge_e": "not given, as its basins were doubtful", "work_function_eV": {"clean": 4.43, "with_it": 3.81}, "d_band_centre_of_the_bonded_atoms_when_clean_eV": 1.95, "largest_move_of_a_slab_atom_Å": 0.65, "wavenumbers_cm-1": "69i 53 73 115 126 150 201 204 227 255 294 328 588 603 608 660 733 783 821 843 911 957 986 1008 1017 1065 1180 1211 1301 1358 1365 1385 1418 1432 1471 2905 2958 3015 3033 3109 3119 3133", "structure_Å": "Al1 0.00 0.00 1.56; C2 -0.42 -3.11 3.48; H3 -0.11 -3.00 4.53; H4 0.47 -2.94 2.85; H5 -0.74 -4.15 3.32; C6 -1.52 -2.15 3.16; C7 -2.85 -2.47 2.85; H8 -3.25 -3.48 2.81; C9 -3.61 -1.26 2.76; H10 -4.69 -1.18 2.64; C11 -2.74 -0.18 2.97; H12 -3.02 0.87 3.00; C13 -1.42 -0.71 3.22; H14 -0.72 -0.21 3.91; Sc(s) -2.65 -1.51 0.44; Al(s) 0.17 -1.81 -0.22; Al(s) -1.48 1.08 -0.23; Al(s) 1.78 1.05 -0.04"}}, "notes": ["No barrier was sought between the gas and its adsorbed state."], "run_times": ["a search for a fragment's poses with the learned potential PET-MAD (78 atoms): 766 s on 16 vCPUs (AMD EPYC).", "a search for a step's saddles with the learned potential PET-MAD (78 atoms): 1,794 s on 16 vCPUs (AMD EPYC).", "rev-vdW-DF2 search for a saddle and its ends in our DFT code, with the learned potential PET-MAD choosing the steps (78 atoms): 894 s on 16 vCPUs (AMD EPYC).", "rev-vdW-DF2 relaxation of a slab in our DFT code (64 atoms): 17 s on 16 vCPUs (AMD EPYC).", "rev-vdW-DF2 single point on a slab in our DFT code, with a search for lower electronic states, 3 runs (64 to 78 atoms): 14 to 208 s each on 16 vCPUs (AMD EPYC).", "r²SCAN+rVV10 single point on a slab in our DFT code, with a search for lower electronic states, 2 runs (64 to 78 atoms): 59 to 142 s each on 16 vCPUs (AMD EPYC).", "optB88-vdW single point on a slab in our DFT code, with a search for lower electronic states, 2 runs (64 to 78 atoms): 22 to 23 s each on 16 vCPUs (AMD EPYC).", "RPBE single point on a slab in our DFT code, with a search for lower electronic states, 2 runs (64 to 78 atoms): 12 to 35 s each on 16 vCPUs (AMD EPYC).", "searches for saddles and their ends with a learned potential, and not DFT (78 atoms): 31 s on one shared H100.", "rev-vdW-DF2 force constants of an adsorbate by finite differences in our DFT code, 3 runs (78 atoms): 208 to 377 s each on 16 vCPUs (AMD EPYC)."]}